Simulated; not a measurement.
{"formula": "TlPbI3", "space_group": "Cmcm", "property": "Seebeck coefficient against doping and temperature", "of": {"carriers": "electrons"}, "method": {"name": "Boltzmann equation at a constant relaxation time, on HSE06's bands with spin–orbit coupling, as our own script fitted them to its levels and r²SCAN's", "program": "The DFT code and BoltzTraP2 26.3.1", "known_error": "In our only tests with gaps over 1 eV in r²SCAN, on three oxides and TiCoSb, whose gaps reach 2.2 eV, it fell short of all 14 measured coefficients, typically by a third. Our checks add no k-points between the lines that a note describes, so a value can occasionally be off by several times what they show, above all where many bands cross near an edge, as in a supercell."}, "notes": ["Each mass is that of one parabolic band with as many electrons and the same conductivity or Seebeck coefficient.", "The values without an axis are for grains of all orientations side by side.", "While one sign of carrier conducts, the coefficient depends on how the relaxation time changes with energy, and not on its length. The second set of values has scattering in proportion to the density of states, which in doped crystals missed measurements by more, nearly always falling short, and sometimes had the wrong sign.", "Doping only moves the Fermi level in the static crystal's bands, which is crude at 10²¹ per cm³. Phonon drag and polarons are left out, and whether the crystal can be so doped or so heated isn't calculated.", "The remaining notes are on the crystal's structure and ground state.", "Without spin–orbit coupling, the gap in r²SCAN+rVV10 of a halide of Tl or Pb is typically about 10% too narrow.", "With spin–orbit coupling a gap in r²SCAN+rVV10 is usually too narrow, so it needn't be nearer the real one than the gap without."], "caution": "Some of these results are doubtful; see the notes after them.", "values": {"net_doping_per_cm3": [1e+18, 1e+19, 1e+20, 1e+21], "seebeck_coefficient_microvolt_per_K": {"300 K": [-355, -171, -52, null], "600 K": [-450, -258, -103, -72], "900 K": [-518, -323, -157, -88]}, "seebeck_coefficient_with_scattering_by_density_of_states_microvolt_per_K": {"300 K": [-304, -124, -17, null], "600 K": [-390, -197, -41, 25], "900 K": [-443, -248, -72, 20]}, "seebeck_coefficient_by_axis_microvolt_per_K": {"a": {"300 K": [-355, -171, -50, null], "600 K": [-449, -256, -97, -34], "900 K": [-509, -314, -142, -52]}, "b": {"300 K": [-354, -169, -48, null], "600 K": [-446, -252, -92, -13], "900 K": [-503, -307, -132, -32]}, "c": {"300 K": [-357, -173, -57, null], "600 K": [-459, -267, -121, -110], "900 K": [-547, -353, -198, -124]}}, "conductivity_over_relaxation_time_1e18_per_ohm_m_s": {"300 K": [0.083, 0.81, 6.4, null], "600 K": [0.073, 0.71, 5.8, 28], "900 K": [0.062, 0.6, 5.1, 27]}, "conductivity_over_relaxation_time_by_axis_1e18_per_ohm_m_s": {"a": {"300 K": [0.13, 1.3, 10, null], "600 K": [0.12, 1.1, 9.1, 30], "900 K": [0.095, 0.93, 7.6, 28]}, "b": {"300 K": [0.057, 0.55, 4.1, null], "600 K": [0.049, 0.48, 3.7, 9.8], "900 K": [0.039, 0.38, 3.1, 9.3]}, "c": {"300 K": [0.061, 0.59, 5.0, null], "600 K": [0.055, 0.54, 4.8, 44], "900 K": [0.05, 0.5, 4.6, 43]}}, "undoped_seebeck_coefficient_microvolt_per_K": {"900 K": -684}, "undoped_seebeck_coefficient_with_scattering_by_density_of_states_microvolt_per_K": {"900 K": -1071}, "undoped_seebeck_coefficient_by_axis_microvolt_per_K": {"a": {"900 K": -895}, "b": {"900 K": -738}, "c": {"900 K": -350}}, "undoped_conductivity_over_relaxation_time_1e18_per_ohm_m_s": {"900 K": 2.7e-05}, "undoped_conductivity_over_relaxation_time_by_axis_1e18_per_ohm_m_s": {"a": {"900 K": 3.7e-05}, "b": {"900 K": 1.6e-05}, "c": {"900 K": 2.6e-05}}, "undoped_carriers_of_each_sign_per_cm3": {"900 K": 340000000000000.0}, "fermi_level_above_the_conduction_band_bottom_eV": {"300 K": [-0.04, 0.03, 0.2, null], "600 K": [-0.14, -0.01, 0.17, 0.49], "900 K": [-0.27, -0.09, 0.14, 0.46]}, "conductivity_mass_in_electron_masses": {"300 K": [0.34, 0.35, 0.44, null], "600 K": [0.38, 0.39, 0.48, 1.0], "900 K": [0.46, 0.47, 0.55, 1.1]}, "seebeck_mass_in_electron_masses": {"300 K": [0.34, 0.34, 0.38, null], "600 K": [0.36, 0.36, 0.4, 1.2], "900 K": [0.4, 0.41, 0.47, 1.0]}, "highest_power_factor_over_relaxation_time_1e10_W_per_m_K2_s": {"300 K": 6.7, "600 K": 14, "900 K": 21}, "doping_at_that_power_factor_per_cm3": {"300 K": 1e+21, "600 K": 1e+21, "900 K": 1e+21}, "seebeck_coefficient_at_that_power_factor_microvolt_per_K": {"300 K": -49, "600 K": -72, "900 K": -88}, "with_a_coefficient_of_at_least_100_microvolt_per_K": {"highest_power_factor_over_relaxation_time_1e10_W_per_m_K2_s": {"300 K": 2.4, "600 K": 6.4, "900 K": 18}, "doping_at_that_power_factor_per_cm3": {"300 K": 2e+19, "600 K": 5e+19, "900 K": 6e+20}, "seebeck_coefficient_at_that_power_factor_microvolt_per_K": {"300 K": -137, "600 K": -138, "900 K": -100}}, "gap_of_these_bands_eV": 1.97}, "structure": {"cell": {"a": 4.617, "b": 14.915, "c": 11.796}, "sites": [["Tl", "4c", 0, 0.2473, 0.25], ["Pb", "4a", 0, 0, 0], ["I", "4c", 0, 0.919, 0.25], ["I", "8f", 0, 0.356, 0.5583]], "relaxed_in": "r²SCAN+rVV10", "starting_structure": "a measured one from the Crystallography Open Database"}, "ground_state": {"method": "r²SCAN+rVV10", "program": "dft", "energy_above_hull_meV_per_atom": 0, "magnetic_order": "none"}, "notes_on_the_results": {"notes": ["The bands are r²SCAN's, corrected by a fit to HSE06's own levels at 36 k-points. Near the edges the fit misses a point that is left out of it by about 2 meV, on average.", "The bands have a gap of 1.97 eV, against a gap of 1.67 eV in r²SCAN with spin–orbit coupling.", "Within 0.3 eV of their bottom, the conduction bands have minima at the zone-boundary point k = (0, 1, 0) (one valley). Here k is in the reciprocal axes of the conventional cell. Valleys with a barrier of under 15 meV between them count as one. Where two bands cross, the interpolation can make the crossing look like a valley.", "The sums count the calculated bands' states within 1.2 eV of the band edges, with BoltzTraP2's limit on the Fermi function's argument (fd._FD_XMAX) set to 60. For the second set, our script finds the mean squared velocity at each energy in bins of 0.005 meV, on up to eight randomly shifted k-meshes.", "BoltzTraP2 interpolated the bands from 711 k-points that symmetry leaves distinct, and misses further points near the edges by about 1 meV. The crystal's lattice planes lie up to 11.8 Å apart, so each k-point near a band edge was put on a line of 16 across the zone, at right angles to those planes. As a check, the sums were repeated with lines of half as many, and with a Fourier series that is smoother from one line to the next, each time with other random shifts. That changes the given tables of Seebeck coefficients and conductivities by 1% or less, with a coefficient's size taken as at least 86 μV/K and at most 500.", "The undoped values hang on the gap, and the coefficient above all on the assumption that electrons and holes have the same relaxation time. At 900 K they hold only for a perfect crystal, since a real one's defects can outnumber so few carriers. At 300 and 600 K so few carriers cross the gap that they aren't given.", "A null Seebeck coefficient at one doping is where the Fermi level would lie over 0.5 eV beyond the gap, which wasn't calculated.", "The highest power factor is sought among the dopings of 10¹⁷ to 10²¹ per cm³ that give the coefficient the carriers' own sign, and leave the Fermi level within 0.5 eV of the gap. At 300, 600 and 900 K it is still rising at one of those limits. At 300, 600 and 900 K its coefficient is under 100 μV/K in size, so the carriers' own conduction of heat would leave a poor thermoelectric.", "The remaining notes are on the crystal's structure and ground state.", "An estimate puts this formula's other structure higher. It rests on a stored DFT result in the DFT code's r²SCAN, shifted by a fit to the scale of the DFT code's r²SCAN+rVV10. Only the shift depends on a structure that a learned potential relaxed."]}, "run_times": {"this_property": ["r²SCAN single point, 2 runs (10 atoms): 16 s (24 k-points) and 33 s (96 k-points) on 4 vCPUs (AMD EPYC).", "r²SCAN single point with band energies, 2 runs (10 atoms, 24 k-points): 17 s (bands at 4 k-points) and 40 s (bands at 49 k-points) on 4 vCPUs (AMD EPYC).", "r²SCAN+SOC single point with band energies, 7 runs (10 atoms, 24 k-points): from 13 s (bands at 6 k-points) to 79 s (bands at 49 k-points) on 16 vCPUs, summing to 4.0 min.", "Gaussian-process model of a hybrid's correction to the bands, 3 runs: 2 s each on 4 vCPUs (AMD EPYC), summing to 6 s.", "HSE06+SOC single point with band energies, 3 runs (10 atoms, 12 k-points, light settings): from 78 s (bands at 9 k-points) to 2.3 min (bands at 12 k-points) on 32 vCPUs (Intel Xeon), summing to 5.1 min.", "r²SCAN+SOC single point with band energies, 6 runs (10 atoms, 24 k-points): from 86 s (bands at 92 k-points) to 3.0 min (bands at 91 k-points) on 16 vCPUs (Intel Xeon), summing to 14 min.", "BoltzTraP2, band interpolation and Boltzmann transport, 3 runs (10 atoms, 10 bands): from 17 s (381 irreducible k-points) to 20 s (711 irreducible k-points) on 4 vCPUs (Intel Xeon), summing to 55 s.", "BoltzTraP2, band interpolation and search for valleys (10 atoms, 10 bands, 169 irreducible k-points): 4 s on 4 vCPUs (Intel Xeon).", "Together these used 7.6 vCPU-hours."]}}